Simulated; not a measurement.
{"formula": "Y3Co4Ge4", "space_group": "Immm", "property": "a calculation that gave no result", "of": {"calculation": "the spins' linear response", "settings": {"transition": "Curie", "functional": "r2SCAN"}}, "method": {"name": "the spins' linear response, for the crystal as relaxed in r²SCAN", "program": "dft"}, "notes": ["The remaining notes are on the crystal's structure and ground state.", "r²SCAN puts the magnetic metals Cr, Fe and Co too low in energy beside many of their compounds, so one that has been made can seem unstable, most of all where that element is among its competing phases.", "r²SCAN can give a metal moments that are too large, or that the real one lacks, and can choose the wrong order."], "caution": "The crystal's structure or ground state is in some doubt; see the notes after the results.", "structure": {"cell": {"a": 3.868, "b": 4.062, "c": 24.061}, "sites": [["Y", "2a", 0, 0, 0], ["Y", "4j", 0.5, 0, 0.3512], ["Co", "4i", 0, 0, 0.2507], ["Co", "4j", 0.5, 0, 0.0991], ["Ge", "4i", 0, 0, 0.4476], ["Ge", "4j", 0.5, 0, 0.1975]], "relaxed_in": "r²SCAN", "starting_structure": "a calculated one from the Alexandria database"}, "ground_state": {"method": "r²SCAN", "program": "dft", "energy_above_hull_meV_per_atom": 65, "magnetic_order": "ferromagnetic", "kind_of_order_is_decided_in_this_method": false}, "notes_on_the_results": {"notes": ["The calculation in r²SCAN gave no ordering temperature. The response couldn't be completed, as happens where a moment dies on the finer mesh or the state is unstable, so there are no values.", "The remaining notes are on the crystal's structure and ground state.", "The magnetic order is undecided, since the lowest states are too close to rank with confidence."]}, "run_times": {"this_calculation": ["r²SCAN single point (11 atoms, 96 k-points, spin-polarised, light settings): 18 s on 4 vCPUs (AMD EPYC).", "r²SCAN single point with exchange couplings, stopped by an error (11 atoms, 675 k-points, spin-polarised): 12 min on 16 vCPUs (AMD EPYC).", "Together these used 3.3 vCPU-hours."]}}